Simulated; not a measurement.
{"formula": "Rb2GeF6", "space_group": "P-3m1", "property": "electric field gradients and quadrupole couplings", "method": {"name": "r²SCAN", "program": "dft", "known_error": "In our tests on 74 crystals, 83 quadrupole couplings of various elements lay typically 10% from the measured ones, and within 25% four times in five, though small ones can be far off."}, "notes": ["The gradients are for atoms at rest. Vzz is the tensor's principal value of largest size. A coupling is the size of eQVzz/h, for the isotope's tabulated quadrupole moment Q (Stone, IAEA, INDC(NDS)-0833, 2021).", "The remaining notes are on the crystal's structure and ground state.", "The gap of a halide in r²SCAN is typically 25 to 35% too narrow, by our tests."], "structure": {"cell": {"a": 5.828, "c": 4.771}, "sites": [["Rb", "2d", "1/3", "2/3", 0.3018], ["Ge", "1a", 0, 0, 0], ["F", "6i", 0.1481, 0.8519, 0.7868]], "relaxed_in": "r²SCAN", "starting_structure": "a measured one from the Crystallography Open Database"}, "values": {"sites": {"Rb": {"Vzz_1e21_V_per_m2": 1.32, "asymmetry": 0.0, "Vzz_axis": "along c", "isotope": "87Rb", "quadrupole_coupling_size_MHz": 4.27, "highest_NQR_line_MHz": 2.13}, "Ge": {"Vzz_1e21_V_per_m2": 0.91, "asymmetry": 0.0, "isotope": "73Ge", "quadrupole_coupling_size_MHz": 4.32, "highest_NQR_line_MHz": 0.72}, "F": {"Vzz_1e21_V_per_m2": 13.3, "asymmetry": 0.08}}}, "ground_state": {"method": "r²SCAN", "program": "dft", "energy_above_hull_meV_per_atom": 0, "magnetic_order": "none"}, "run_times": {"this_property": ["r²SCAN single point with electric field gradients (9 atoms, 384 k-points): 7 s on 4 vCPUs (AMD EPYC)."]}}